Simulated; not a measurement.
{"formula": "K3PaSn2S6", "space_group": "C2/m", "property": "point defect", "of": {"defect": "W on Pa's site"}, "method": {"name": "HSE06 supercell at one k-point, with the atoms held where r²SCAN+rVV10 left them after a search in PBEsol, and corrected for its size", "program": "VASP 6.6.1, with our DFT code for the band gap and the permittivities, and pydefect 0.10.1 for the correction"}, "notes": ["Charges from +1 to −3 were calculated, in a supercell of 48 atoms whose images lie 11.2 Å apart. There, at one mean-value k-point, away from Γ, VASP relaxed 19 defect structures with PBEsol, and then, with r²SCAN+rVV10, the best at each charge that the defect held. A relaxation stops, often at its first step in the second functional, once it is predicted to gain under 4 meV more in the first or 8 meV in the second, and that gain is counted. One that runs out of steps may have up to 50 meV left. The size correction (after Kumagai and Oba) uses a static permittivity of 7 to 42 by axis.", "Each charge's spin was chosen at a k-point that splits degenerate levels, and in PBEsol unless another came close there, so a higher one may be the true one. Only the nearest neighbours are listed, so longer bonds may be left out.", "The remaining notes are on the crystal's structure and ground state.", "Few compounds of Pa have been made, so a missing competing phase is likelier than usual.", "The gap in r²SCAN+rVV10 is typically 20 to 30% too narrow, by our tests.", "With spin–orbit coupling a gap in r²SCAN+rVV10 is usually too narrow, so it needn't be nearer the real one than the gap without."], "caution": "Some of these results are doubtful; see the notes after them.", "structure": {"cell": {"a": 7.24, "b": 12.52, "c": 7.479, "beta": 108.74}, "sites": [["K", "2a", 0, 0, 0], ["K", "4g", 0, 0.3246, 0], ["Pa", "2d", 0, 0.5, 0.5], ["Sn", "4h", 0, 0.1653, 0.5], ["S", "4i", 0.2609, 0, 0.7071], ["S", "8j", 0.2228, 0.3454, 0.7049]], "relaxed_in": "r²SCAN+rVV10", "starting_structure": "a calculated one from the Alexandria database"}, "values": {"host_band_gap_eV": 2.06, "stable_charges": [1, 0, -1, -2], "transition_levels": [{"charges": "+1/0", "above_valence_band_eV": 0.71, "below_conduction_band_eV": 1.35}, {"charges": "0/-1", "above_valence_band_eV": 0.96, "below_conduction_band_eV": 1.1}, {"charges": "-1/-2", "above_valence_band_eV": 1.27, "below_conduction_band_eV": 0.79}]}, "ground_state": {"method": "r²SCAN+rVV10", "program": "our DFT code", "energy_above_hull_meV_per_atom": 0, "magnetic_order": "none"}, "notes_on_the_results": {"notes": ["VASP then ran HSE06 on four of the defect's structures and on the perfect cell, with the atoms held. Those are the states that were stable in r²SCAN or might become so, with any other spin that lay lowest in PBEsol but that neither of the two could hold, and the hybrid hasn't tested any other charge. The valence-band top is the perfect cell's highest level, moved by r²SCAN's step from its k-point to the true top, and the gap of 2.1 eV is HSE06's by our DFT code. These values leave out spin–orbit coupling, which narrows the ground state's gap by 0.16 eV.", "As the Fermi level rises through the gap, the defect's charge goes from +1 to 0, then −1, then −2. (+1/0) lies 0.71 eV above the valence-band top and 1.35 eV below the conduction-band bottom. (0/−1) lies 0.96 eV above the valence-band top and 1.10 eV below the conduction-band bottom. (−1/−2) lies 1.27 eV above the valence-band top and 0.79 eV below the conduction-band bottom.", "Counting from the valence-band top, the study from r²SCAN+rVV10's energies, in the same gap, has (+1/0) at 0.84 eV; (0/−1) at 1.08 eV; (−1/−2) at 1.33 eV.", "At a charge of +1, it has 6 S at 2.42 to 2.45 Å, where Pa had 6 S at 2.67 Å. At a charge of 0, with one unpaired electron and 89% of the atoms' spin on one W, it has 6 S at 2.45 to 2.48 Å, where Pa had 6 S at 2.67 Å. At a charge of −1, with two unpaired electrons and 88% of the atoms' spin on one W, it has 6 S at 2.49 to 2.54 Å, where Pa had 6 S at 2.67 Å. At a charge of −2, with three unpaired electrons and 92% of the atoms' spin on one W, it has 6 S at 2.57 Å, where Pa had 6 S at 2.67 Å.", "Where W has a partly filled d or f shell, its levels are less sure, since its structures and spins come from semilocal functionals, and a hybrid too can misplace such a shell. Much of the conduction-band bottom lies on Pa, whose 5f levels r²SCAN+rVV10 misplaces, so the defect's levels are less sure than usual."], "on_the_method": {"known_error": "Twenty donors' levels were 0.13 eV from measured ones on average, but the eight deeper than 0.1 eV were 0.3 off and the worst 1.2."}}, "run_times": {"this_property": ["Our DFT code, r²SCAN single point, 2 runs (12 atoms): 7 s (30 k-points) and 18 s (5×5×5 k-mesh) on 4 vCPUs (AMD EPYC).", "Our DFT code, r²SCAN single point with band energies, 2 runs (12 atoms, 30 k-points): 7 s (bands at 56 k-points) and 9 s (bands at 77 k-points) on 16 vCPUs (AMD EPYC).", "Our DFT code, r²SCAN single point with band energies (12 atoms, 63 k-points, bands at 4 k-points): 15 s on 4 vCPUs (AMD EPYC).", "Our DFT code, HSE06 single point with band energies (12 atoms, 60 k-points, bands at 4 k-points): 3.3 min on 16 vCPUs (Intel Xeon).", "Our DFT code, r²SCAN DFPT Γ-point phonons, permittivity and Born charges with their ground state (12 atoms, 84 k-points, 128-point k-mesh for the field's response in a reduced basis, 1,152-point k-mesh for the sum of the electric susceptibility): 14 min on 16 vCPUs (AMD EPYC).", "pydefect, finite-size charge corrections, 25 runs: 1 to 3 s each on 4 vCPUs, summing to 56 s.", "Its runs, timed or not, include those on the perfect crystal, and the semilocal search for the defect's structures."]}}